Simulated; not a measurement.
{"formula": "BaUO3", "space_group": "Imma", "property": "relaxed structure and formation energy", "method": {"name": "r²SCAN+U (U = 1 eV on uranium)", "program": "dft", "known_error": "On oxides and halides of Ce and uranium in our tests, it missed measured formation enthalpies by 0.04 eV per atom on average."}, "notes": ["A learned potential took the relaxation's first steps, and DFT finished it. No distortion of lower symmetry was looked for, except any that an order of spins or orbitals brings, so the crystal may be unstable against one.", "The values with spin–orbit coupling rest on a further run, with no atom moved and the spins started along c. All the others leave it out.", "The hull is built from a list of measured and predicted phases of these elements, in the same method. Most of those were relaxed by a learned potential and then loosely by DFT, which in a few left the potential's cell as it was.", "The energies of the metals with a U, and of O₂, F₂ and Cl₂, each have a shift that is fitted to measured formation enthalpies.", "A label such as O1 counts that element's sites, in the structure's order.", "The formation energy is relative to bcc Ba, uranium's fitted energy and O₂'s fitted energy.", "The moments on uranium are the spins alone, without the orbital moment, which opposes the spin and is usually as large or larger. The real moments on uranium, and their order, may be quite different, or they may vanish.", "Uranium has no stable isotope, so this crystal is radioactive.", "Its gap is called direct or indirect in the zone of the magnetic cell, which is twice as large as the crystal's primitive cell and folds its bands.", "The formation energy isn't corrected for spin–orbit coupling.", "In our tests on UO₂, CeO₂ and CeF₃, the gap in r²SCAN+U was about 1 to 3 eV too narrow (against the measured gaps in Chen and Kaltsoyannis, J. Phys. Chem. C 126, 11426, 2022; Lukens et al., Chemical Science, 2023; and Itoh et al., Journal of Luminescence, 2009).", "With spin–orbit coupling a gap in r²SCAN+U is usually too narrow, so it needn't be nearer the real one than the gap without.", "r²SCAN+U can choose the wrong magnetic order, or give one to a crystal that really has none."], "caution": "Some of these results are doubtful; see the notes after them.", "values": {"formation_energy_eV_per_atom": -3.443, "energy_above_hull_meV_per_atom": 0, "band_gap_eV": 1.5, "gap_is_direct": false, "least_direct_gap_eV": 1.56, "density_g_per_cm3": 8.1, "volume_Å3_per_atom": 17.35, "magnetic_order": "antiferromagnetic", "kind_of_order_is_decided_in_this_method": true, "net_moment_μB_per_formula_unit": 0.0, "band_gap_with_spin_orbit_eV": 1.3, "dimensions_of_bonding": 3, "is_polar": false, "nearest_neighbours_Å": {"U–O": 2.26, "Ba–O": 2.7}, "neighbours": {"Ba": "11 O (5 at 2.70 to 2.79 and 6 at 3.18 to 3.49 Å) [1 more O at 3.62 Å]", "U": "6 O at 2.26 Å [UO₆ octahedron]", "O1": "2 U at 2.26 Å (153° apart) and 3 Ba (1 at 2.70 and 2 at 3.18 Å)", "O2": "2 U at 2.26 Å (157° apart) and 4 Ba (2 at 2.79 and 2 at 3.49 Å)"}, "shortest_distances_of_other_pairs_Å": {"Ba–U": 3.79}, "lowest_mixture_of_other_formulas": [{"formula": "Ba2UO4", "space_group": "Pbam", "share_of_atoms": 0.7, "formation_energy_eV_per_atom": -3.29, "structure_is_from": "Alexandria"}, {"formula": "UO2", "space_group": "Cmce", "share_of_atoms": 0.3, "formation_energy_eV_per_atom": -3.696, "structure_is_from": "our own calculations"}], "energy_above_that_mixture_meV_per_atom": -31}, "measured": ["Measured on BaUO3 (perovskite type): density 8.324 g/cm³ (X-ray cell volume).", "Measured on BaUO3 (phase not stated): formation enthalpy -1690 kJ/mol (298.15 K).", "Measured on BaUO3 (cubic, Pm-3m): formation enthalpy -1690 kJ/mol (298.15 K, derived from samples BaUO3.20 and BaUO3.06, solution calorimetry).", "Measured on BaUO3 (phase not stated): formation enthalpy -1690 kJ/mol (298.15 K, adopted value, derived from oxygen-rich BaUO3+x samples, solution calorimetry)."], "structure": {"cell": {"a": 6.236, "b": 8.8, "c": 6.323}, "sites": [["Ba", "4e", 0, 0.25, 0.488], ["U", "4a", 0, 0, 0], ["O", "4e", 0, 0.25, 0.9158], ["O", "8g", 0.25, 0.0503, 0.25]], "relaxed_in": "r²SCAN+U (U = 1 eV on uranium)", "before_relaxation": {"source": "a calculated one from the Alexandria database", "space_group": "Imma", "cell": {"a": 6.257, "b": 8.818, "c": 6.31}, "sites": [["Ba", "4e", 0, 0.25, 0.4916], ["U", "4a", 0, 0, 0], ["O", "4e", 0, 0.25, 0.9243], ["O", "8g", 0.25, 0.0418, 0.25]]}}, "notes_on_the_results": {"notes": ["Through its 11 O, Ba shares faces with 4 Ba and 6 U, edges with 2 Ba and 2 U, and corners with 10 Ba. Through its 6 O, U shares faces with 6 Ba, edges with 2 Ba, and corners with 6 U (U–O–U 153 to 157°).", "Another structure of this formula, one from the Materials Project in space group Pnma, lies 4 meV per atom above the crystal, which counts as a tie, and has nearly the same volume.", "Occupations of the f shells' natural orbitals, out of 1 for each spin, with U = 1 eV on uranium: U, majority 0.99 × 2, 0.14 × 2, 0.09, 0.05 × 2 and minority 0.10 × 2, 0.09, 0.05 × 2, 0.03, 0.00. These 5f orbitals are found without spin–orbit coupling, which would mix them, so the real states are combinations of them.", "The electrons with a U may settle in several states, and this is the lowest that a search found in this cell."]}, "run_times": {"relaxation_and_ground_state": ["The learned potential PET-OMat, first guess at the structure, which DFT may not use (10 atoms): 9 s on 4 vCPUs (Intel Xeon).", "r²SCAN+U single point, 15 runs: from 8 s (10 atoms, 48 k-points, light settings) to 75 s (20 atoms, 24 k-points, spin-polarised, light settings) on 4 vCPUs, summing to 9.4 min.", "r²SCAN+U single point (20 atoms, 108 k-points, spin-polarised): 35 s on 16 vCPUs (Intel Xeon).", "r²SCAN+U search for the lowest filling of the orbitals, 2 runs (spin-polarised, light settings): 18 s (10 atoms, 16 k-points) and 18 s (20 atoms, 8 k-points) on 4 vCPUs (AMD EPYC).", "r²SCAN+U relaxation (10 atoms, 4×4×4 k-mesh, spin-polarised, 7 steps): 76 s on 4 vCPUs (AMD EPYC).", "r²SCAN+U single point with band energies, 4 runs (20 atoms, spin-polarised): from 20 s (24 k-points, bands at 13 k-points) to 68 s (108 k-points, bands at 67 k-points) on 16 vCPUs, summing to 2.4 min.", "r²SCAN+U+SOC single point with band energies, 2 runs (20 atoms, 24 k-points): 4.5 min (bands at 13 k-points) and 17 min (with a search for the band edges over many further k-points) on 16 vCPUs (Intel Xeon).", "Together these used 7.3 vCPU-hours."]}}